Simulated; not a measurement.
{"formula": "Sr2RhH7", "space_group": "C2/c", "property": "spin–orbit splittings at the band edges", "method": {"name": "r²SCAN with spin–orbit coupling", "program": "dft", "known_error": "In our tests on 11 semiconductors with no atom heavier than tellurium, r²SCAN's split-off energies were typically 5% under the measured ones (in Carrier and Wei, arXiv:cond-mat/0403409), while its gaps are usually too narrow, and its spin splittings have had only one test against measurement (Sakano et al., arXiv:1205.3005)."}, "notes": ["The bands, and so the gap, were made self-consistent with spin–orbit coupling, with no atom moved.", "The crystal has an inversion, which with time reversal keeps every level twofold, so no band's spins are split.", "The remaining notes are on the crystal's structure and ground state.", "The gap in r²SCAN is typically 20 to 30% too narrow, by our tests."], "structure": {"cell": {"a": 13.575, "b": 9.613, "c": 8.082, "beta": 114.06}, "sites": [["Sr", "8f", 0.0948, 0.1679, 0.0258], ["Sr", "8f", 0.1426, 0.4277, 0.4736], ["Rh", "8f", 0.17, 0.1463, 0.6978], ["H", "8f", 0.0527, 0.4001, 0.1271], ["H", "8f", 0.0799, 0.0433, 0.7216], ["H", "8f", 0.0999, 0.1484, 0.4743], ["H", "8f", 0.1018, 0.2849, 0.7227], ["H", "8f", 0.237, 0.0087, 0.6827], ["H", "8f", 0.2371, 0.2541, 0.3255], ["H", "8f", 0.2439, 0.1442, 0.9172]], "relaxed_in": "r²SCAN", "starting_structure": "a guess, made by putting other elements into another crystal's structure, and relaxing or resizing it with learned potentials"}, "values": {"r²SCAN_gap_without_the_coupling_eV": 2.95, "r²SCAN_gap_with_the_coupling_eV": 2.95, "valence_top_at": "Γ", "conduction_bottom_at": "Γ", "valence_spin_splitting_meV": 0, "valence_spin_splitting_coefficient_α_eV_Å": 0, "conduction_spin_splitting_meV": 0, "conduction_spin_splitting_coefficient_α_eV_Å": 0}, "ground_state": {"method": "r²SCAN", "program": "dft", "energy_above_hull_meV_per_atom": 0, "magnetic_order": "none"}, "notes_on_the_results": {"notes": ["Without the coupling, neither edge is a threefold level that lies clear of the other bands, so no split-off energy is given."]}, "run_times": {"this_property": ["r²SCAN+SOC single point with band energies (40 atoms, 24 k-points, with a search for the band edges over many further k-points): 28 s on 16 vCPUs (Intel Xeon)."]}}